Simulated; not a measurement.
{"formula": "La2CuSbS6", "space_group": "P2_1/c", "property": "surface energy and work function", "of": {"face": "(0 1 0)", "termination": "2 S, with La at 0.61 Å beneath it as cut"}, "method": {"name": "r²SCAN on a slab", "program": "dft", "known_error": "In our r²SCAN tests, work functions were 0.2 eV too low on average and up to 0.7 (37 faces of 16 crystals), and five elements' mean surface energies within 21% of measurement; compounds' are untested."}, "notes": ["The surface stress is rough: in our test on one face of a metal, it went from 0.8 to 1.9 N/m with the mesh and the thickness.", "The cut breaks 9.8 La–S (2.90 to 3.04 Å), 3.3 Cu–S (2.61 Å) and 3.3 Sb–S (2.60 Å) bonds per nm², for the two new faces together.", "The slab is bare and stoichiometric. A learned potential (PET-OMat) chose its cut and starting positions, from which r²SCAN relaxed it. A reconstruction may have been missed, and no other thickness was tried.", "The values leave out spin–orbit coupling.", "The remaining notes are on the crystal's structure and ground state.", "r²SCAN puts Cu's and Ag's filled d levels too high, so such a compound's gap is typically 0.6 to 1.1 eV too narrow, and can close."], "caution": "Some of these results are doubtful; see the notes after them.", "values": {"surface_energy_J_per_m2": 0.54, "work_function_eV": null, "tensile_surface_stress_averaged_over_directions_N_per_m": 0.5, "outer_atoms_move_out_from_slab_middle_A": {"S": {"least": -0.29, "greatest": -0.1}}}, "structure": {"cell": {"a": 6.542, "b": 7.243, "c": 11.32, "beta": 124.36}, "sites": [["La", "4e", 0.2125, 0.1018, 0.7492], ["Cu", "2a", 0, 0, 0], ["Sb", "2d", 0.5, 0, 0.5], ["S", "4e", 0.1289, 0.1841, 0.4486], ["S", "4e", 0.266, 0.6886, 0.4513], ["S", "4e", 0.3517, 0.0208, 0.241]], "relaxed_in": "r²SCAN", "starting_structure": "a calculated one from the Alexandria database", "slab": {"atoms": 40, "thickness_A": 14.5, "surface_cell": {"a": 6.54, "b": 9.35, "gamma": 90.9}}}, "ground_state": {"method": "r²SCAN", "program": "dft", "energy_above_hull_meV_per_atom": 74, "magnetic_order": "none"}, "notes_on_the_results": {"notes": ["The crystal has next to no gap, but the slab has one of 0.28 eV, and its Fermi level is taken at the middle of that. So its levels are unreliable, and aren't given as values."]}, "run_times": {"this_property": ["The learned potential PET-OMat, first guess at the structure, which DFT may not use (20 atoms): 14 s on 4 vCPUs (AMD EPYC).", "The learned potential PET-OMat, screening and relaxations of candidate slabs, 3 runs (at most 112 atoms): from 1.8 min (1 face) to 6.7 min (15 faces) on 16 vCPUs (Intel Xeon), summing to 10 min.", "r²SCAN relaxation in a fixed cell, 5 runs (cell with vacuum): from 2.1 min (40 atoms, 30 k-points, 6 steps) to 4.8 min (60 atoms, 16 k-points, 7 steps) on 16 vCPUs (Intel Xeon), summing to 18 min.", "r²SCAN single point, 8 runs: from 40 s (20 atoms, 486 k-points) to 3.5 min (40 atoms, 72 k-points, cell with vacuum) on 16 vCPUs (Intel Xeon), summing to 17 min.", "r²SCAN single point with band energies, 2 runs (cell with vacuum): 1.8 min (40 atoms, 54 k-points, bands at 17 k-points) and 4.7 min (60 atoms, 36 k-points, bands at 14 k-points) on 16 vCPUs (Intel Xeon).", "Together these used 14 vCPU-hours.", "These runs were for 5 cuts of its faces together."]}}